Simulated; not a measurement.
{"formula": "CaCuGe2O6", "space_group": "C2/c", "property": "effective masses", "method": {"name": "r²SCAN without spin–orbit coupling or phonons, as the bare bands' conductivity masses, averaged over each edge's carriers at 300 K", "program": "The DFT code and BoltzTraP2 26.3.1", "known_error": "We have no test on magnets or on bands as narrow as its electrons' and holes', whose masses depend strongly on the functional, and whose real carriers often hop as small polarons."}, "notes": ["A carrier's mass is the harmonic mean over directions.", "The distance to the next band is the least at one k-point, among the states within 0.1 eV of the edge.", "The moments are held in their order, which a real crystal may have lost at 300 K. Another order, even of nearly the same energy, can halve or double a heavy mass.", "Coordinates of k are in the reciprocal axes of the conventional cell.", "The remaining notes are on the crystal's structure and ground state.", "A real form can lie above another if it is made at high pressure or temperature. DFT can also misrank two forms, as r²SCAN puts rutile above anatase, and hcp Co above bcc.", "r²SCAN can choose the wrong magnetic order, or give one to a crystal that really has none."], "caution": "Some of these results are doubtful; see the notes after them.", "structure": {"cell": {"a": 10.281, "b": 9.068, "c": 5.373, "beta": 107.49}, "sites": [["Ca", "4e", 0, 0.197, 0.25], ["Cu", "4e", 0, 0.5955, 0.25], ["Ge", "8f", 0.2181, 0.0988, 0.7879], ["O", "8f", 0.105, 0.4055, 0.1171], ["O", "8f", 0.1422, 0.2623, 0.6626], ["O", "8f", 0.1428, 0.028, 0.0226]], "relaxed_in": "r²SCAN", "starting_structure": "a measured one from the Crystallography Open Database"}, "values": {"electron_mass_mₑ": 6.2, "electron_masses_by_direction_mₑ": {"at 14° from the normal to the bc plane": 4.7, "along b": 5.4, "at 14° from c": 11}, "electron_density_of_states_mass_mₑ": 5.8, "effective_density_of_conduction_states_at_300_K_per_cm3": 3.5e+20, "conduction_bottom_at": "zone-boundary point k = (0, 0, 0.5)", "distance_to_the_next_conduction_band_of_its_spin_eV": 1.15, "hole_mass_mₑ": 4.0, "hole_masses_by_direction_mₑ": {"at 7° from a": 2.5, "along b": 3.5, "at 7° from the normal to the ab plane": 19}, "hole_density_of_states_mass_mₑ": 4.2, "effective_density_of_valence_states_at_300_K_per_cm3": 2.2e+20, "valence_top_at": "zone-boundary point k = (1, 0, 0)", "distance_to_the_next_valence_band_of_its_spin_eV": 0.52}, "ground_state": {"method": "r²SCAN", "program": "dft", "energy_above_hull_meV_per_atom": 49, "magnetic_order": "antiferromagnetic"}, "notes_on_the_results": {"notes": ["The gap of these bands, 0.91 eV, is well under HSE06's, 3.57, but HSE06 can overstate the gaps of such compounds, so either may be the nearer.", "The remaining notes are on the crystal's structure and ground state.", "Another structure of this formula, a measured one (COD 2100248) in space group P2_1/c, lies 12 meV per atom below the crystal.", "Without a U, the gap in r²SCAN of a compound with moments on an open d shell can be several times too narrow."]}, "run_times": {"this_property": ["r²SCAN single point with band energies, 4 runs (20 atoms, 168 k-points, spin-polarised): from 35 s (bands at 66 k-points) to 2.9 min (bands at 320 k-points) on 16 vCPUs (AMD EPYC), summing to 7.1 min.", "BoltzTraP2, band interpolation and Boltzmann transport (20 atoms, 4 bands, 311 irreducible k-points): 3 s on 4 vCPUs (Intel Xeon).", "Together these used 1.9 vCPU-hours."]}}